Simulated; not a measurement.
{"formula": "Ba2InGaO5", "space_group": "Cmc2_1", "property": "electric field gradients and quadrupole couplings", "method": {"name": "r²SCAN", "program": "dft", "known_error": "In our tests on 74 crystals, 83 quadrupole couplings of various elements lay typically 10% from the measured ones, and within 25% four times in five, though small ones can be far off."}, "notes": ["The gradients are for atoms at rest. Vzz is the tensor's principal value of largest size. A coupling is the size of eQVzz/h, for the isotope's tabulated quadrupole moment Q (Stone, IAEA, INDC(NDS)-0833, 2021). A site's number counts its element's sites in the structure's order.", "Spin–orbit coupling is left out, which can move the gradients at and beside In. In our tests it moved some heavy elements' by next to nothing, and Bi's in Bi₂Se₃ by over half.", "The remaining notes are on the crystal's structure and ground state.", "The gap in r²SCAN is typically 20 to 30% too narrow, by our tests."], "caution": "Some of these results are doubtful; see the notes after them.", "structure": {"cell": {"a": 3.409, "b": 15.148, "c": 11.095}, "sites": [["Ba", "4a", 0, 0.1105, 0], ["Ba", "4a", 0, 0.134, 0.3605], ["In", "4a", 0, 0.2115, 0.6504], ["Ga", "4a", 0, 0.4431, 0.2369], ["O", "4a", 0, 0.0524, 0.6568], ["O", "4a", 0, 0.2906, 0.0259], ["O", "4a", 0, 0.3217, 0.2791], ["O", "4a", 0, 0.3488, 0.6738], ["O", "4a", 0, 0.4998, 0.3803]], "relaxed_in": "r²SCAN", "starting_structure": "a calculated one from the Alexandria database"}, "values": {"sites": {"Ba1": {"Vzz_1e21_V_per_m2": -20.7, "asymmetry": 0.18, "isotope": "137Ba", "quadrupole_coupling_size_MHz": 118, "highest_NQR_line_MHz": 59.4}, "Ba2": {"Vzz_1e21_V_per_m2": -1.53, "asymmetry": 0.0, "isotope": "137Ba", "quadrupole_coupling_size_MHz": 8.75, "highest_NQR_line_MHz": 4.38}, "In": {"Vzz_1e21_V_per_m2": 6.34, "asymmetry": 0.27, "isotope": "115In", "quadrupole_coupling_size_MHz": 118, "highest_NQR_line_MHz": 19.6}, "Ga": {"Vzz_1e21_V_per_m2": -5.82, "asymmetry": 0.98, "isotope": "69Ga", "quadrupole_coupling_size_MHz": 24.1, "highest_NQR_line_MHz": 13.8}, "O1": {"Vzz_1e21_V_per_m2": 8.38, "asymmetry": 0.25, "isotope": "17O", "quadrupole_coupling_size_MHz": 5.19, "highest_NQR_line_MHz": 1.54}, "O2": {"Vzz_1e21_V_per_m2": 5.7, "asymmetry": 0.87, "isotope": "17O", "quadrupole_coupling_size_MHz": 3.53, "highest_NQR_line_MHz": 0.954}, "O3": {"Vzz_1e21_V_per_m2": -3.0, "asymmetry": 0.2, "isotope": "17O", "quadrupole_coupling_size_MHz": 1.86, "highest_NQR_line_MHz": 0.553}, "O4": {"Vzz_1e21_V_per_m2": 6.99, "asymmetry": 0.23, "isotope": "17O", "quadrupole_coupling_size_MHz": 4.33, "highest_NQR_line_MHz": 1.28}, "O5": {"Vzz_1e21_V_per_m2": 7.72, "asymmetry": 0.07, "isotope": "17O", "quadrupole_coupling_size_MHz": 4.78, "highest_NQR_line_MHz": 1.43}}}, "ground_state": {"method": "r²SCAN", "program": "dft", "energy_above_hull_meV_per_atom": 90, "magnetic_order": "none"}, "notes_on_the_results": {"notes": ["By Löwdin's projections, Ga's p orbital along the axis of Vzz holds 0.44 electrons, and the two across it 0.43 each on average. These counts move charge from anions to cations, so they compare only between sites with like neighbours, and to about 0.03 electron. In our tests an imbalance of under 0.2 electron followed the gradient poorly.", "Where the asymmetry is near 1, Vzz's sign and axis say little.", "The remaining notes are on the crystal's structure and ground state.", "The crystal lies 90 meV per atom above another structure of this formula, one from the Materials Project in space group Imma."]}, "run_times": {"this_property": ["r²SCAN single point with electric field gradients (18 atoms, 144 k-points): 38 s on 4 vCPUs (AMD EPYC).", "r²SCAN single point (18 atoms, 144 k-points): 48 s on 4 vCPUs (AMD EPYC).", "Together these used 5.7 vCPU-minutes."]}}